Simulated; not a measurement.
{"material": "amorphous SiO₂/largely crystalline HfO₂ with an oxide layer of Nb, at 3.6×10¹⁴ cations/cm²", "family": "thinner and thicker dipole layers between amorphous silica and largely crystalline hafnia", "design": {"dopant": "Nb", "codopant": null, "share": 50, "cations": 4}, "added_cations_1e14_per_cm2": {"Nb": 3.63}, "method": "Learned potentials made this structure. NEP89 quenched the two films, and PET-MAD relaxed them, and then, with every mass set to 25 u, melted the middle of the stack at 5000 K, held it at 3200 K for 4.5 ps, cooled it to 1400 K in 9 ps and then to 100 K, and relaxed it. r²SCAN at 500 eV (PAW, Γ point, dipole correction) then relaxed it for up to 12 steps, towards 0.12 eV/Å. Atoms tagged 0 stayed where the potentials put them, and those tagged 2 moved as one body. The undoped stacks' and crystalline oxides' values were calculated beforehand in the DFT code, with the same PAW files. A threshold shift is the vacuum step of a blank, which is the same stack with a layer of HfO₂, less this stack's. The blank's layer has as many cations as this one. What HSE06 adds to the blank is taken from a blank with eight. No cell was tested for whether bonds still join the silica to the hafnia.", "check_against_measurements": "At this dose the method failed its check. With La, Al and Y, mean shifts from the blank were 0.165 V off, where predicting no shift gives 0.166, though the three came out in the measured order. From the stack with no layer, which wasn't the check's zero, they were 0.05 V off. The measured values were interpolated or scaled from other doses, and the other elements and quantities are unchecked at this one. No measured shift was compared for Nb.", "limits": "There is no silicon channel, gate metal or fixed charge, and the layer was put at the interface by hand. The potentials have no explicit long-range electrostatics. PET-MAD's energies favour large dipoles more than r²SCAN's do, so it probably exaggerates differences between layers. The slab's free faces can set its gap. The melt's height is fixed by an assumed volume for each oxide, which the added thickness mostly repeats.", "note": "This is one small glass. Its step scatters from glass to glass by 0.6 to 1.2 V, depending on the layer, so only the mean of many is a prediction. A state's shares are as the DFT code divides it among the atoms, and another division would give other shares.", "zero_of_the_shifts": "The blank only adds HfO₂ to HfO₂, which should shift nothing, yet its vacuum step lies 0.21 ± 0.05 V from that of the stack with no layer, for an unknown cause. So the zero of these shifts is unsure by about that much, and those from the blank were mostly more negative than the measured ones.", "threshold_shift_of_all_cells_V": {"mean": -0.245, "standard_error": 0.067, "cells": 128, "mean_from_the_stack_with_no_layer": -0.032}, "r2SCAN": {"vacuum_step_hafnia_less_silica_eV": -1.551, "slab_gap_eV": 3.473, "highest_filled_state_shares": {"O": 0.96, "Si": 0.01, "Hf": 0.03, "Nb": 0.0}, "lowest_empty_state_shares": {"O": 0.32, "Si": 0.0, "Hf": 0.06, "Nb": 0.62}, "threshold_shift_V": -0.331, "largest_force_left_eV_per_angstrom": 0.114, "dopants": {"Nb": {"effective_coordination_number": 4.52, "oxygen_bond_angstrom": 1.911, "share_of_its_oxygens_on_Si": 0.18, "share_of_its_oxygens_on_Hf": 0.76}}, "Si_O_Si_bridges": 44, "oxygens_on_one_Si": 8, "O_O_bonds": 0}, "structure_from_the_learned_potentials": {"cell_angstrom": [10.5, 10.5, 28.0], "elements": "O O Si O O O O Si O O O Si O O O Si O Si Si O O O O O O O Si O Si Si O O O Si O O Si O Si O Si O O O O Si O O Si O Si O O O O Si O O Si O O Si Si O O Si Si O Si Si O O O Hf O Hf O Hf Hf Hf Hf Hf O O O O O Hf O O O O O O O Hf O Hf O Hf O Hf O O Hf O Hf O Hf O O O Hf O O O O Hf O O O O O Hf O Hf Hf O O O Hf O Hf O O O O Hf O Hf O O O O O O Nb Nb O O O O O Nb O O Nb O", "tags": "01110110011110011111010011011001010100000110011000001100011110110000110111122212122222121112121122212221112212111122212212121121121111112222212111111111111111", "positions_angstrom": [[8.967, 6.445, 8.291], [9.829, 1.254, 16.591], [1.577, 3.63, 12.097], [5.057, 6.741, 9.895], [9.405, 0.626, 8.177], [8.835, 6.217, 12.812], [9.261, 4.924, 10.441], [9.169, 3.607, 6.422], [5.308, 5.463, 5.463], [6.303, 6.734, 12.377], [5.935, 8.989, 11.137], [7.623, 7.228, 13.237], [4.039, 10.495, 11.673], [7.286, 8.563, 8.055], [1.901, 3.538, 7.704], [1.179, 0.926, 11.292], [7.955, 10.439, 10.486], [2.064, 4.389, 9.078], [9.319, 10.421, 9.622], [2.905, 9.255, 9.727], [4.008, 9.13, 7.544], [3.659, 4.699, 9.223], [6.119, 5.39, 7.896], [0.86, 5.498, 8.964], [1.48, 9.939, 11.885], [6.765, 0.696, 12.653], [3.455, 10.267, 8.539], [8.443, 3.591, 12.533], [2.942, 9.329, 11.349], [6.698, 5.622, 6.344], [3.082, 10.198, 5.382], [10.322, 0.821, 10.483], [2.336, 0.606, 7.715], [3.082, 0.844, 15.348], [7.866, 4.524, 5.997], [1.147, 2.088, 12.407], [9.377, 0.523, 6.55], [7.292, 7.122, 5.988], [1.704, 3.716, 6.101], [3.676, 7.601, 5.248], [1.979, 0.696, 6.121], [3.041, 8.066, 12.301], [7.38, 7.23, 14.836], [3.804, 6.419, 7.428], [4.608, 0.813, 9.062], [4.255, 2.866, 13.086], [3.83, 1.814, 14.26], [8.884, 2.026, 6.098], [8.414, 7.812, 8.965], [9.402, 3.874, 8.007], [4.685, 5.792, 8.619], [0.396, 0.261, 5.973], [1.738, 3.724, 10.499], [2.962, 3.912, 12.932], [2.661, 4.949, 5.538], [9.754, 5.168, 8.912], [0.123, 4.007, 5.74], [0.378, 4.616, 12.504], [7.156, 9.872, 11.792], [5.788, 3.242, 13.441], [7.635, 7.273, 10.262], [7.172, 8.71, 6.421], [9.344, 4.88, 12.062], [4.474, 2.468, 11.477], [8.358, 9.813, 6.052], [4.127, 9.036, 5.927], [3.829, 6.07, 5.845], [2.122, 2.226, 5.545], [6.146, 7.394, 10.894], [4.01, 1.216, 10.601], [5.762, 9.239, 5.755], [9.62, 8.831, 9.35], [7.692, 1.687, 18.517], [7.272, 3.141, 17.234], [0.706, 3.871, 15.354], [3.932, 9.402, 21.217], [0.43, 5.521, 22.697], [2.179, 1.566, 22.32], [3.93, 8.564, 16.97], [7.427, 4.158, 21.227], [5.67, 5.774, 18.685], [2.18, 6.818, 22.325], [9.17, 5.568, 20.745], [7.432, 7.966, 22.752], [9.168, 0.317, 20.734], [0.43, 7.964, 22.748], [3.974, 9.66, 19.018], [0.429, 4.155, 21.222], [7.446, 9.788, 19.139], [7.637, 2.646, 15.302], [5.629, 1.904, 17.144], [5.682, 8.288, 20.936], [3.977, 6.868, 18.26], [2.178, 5.567, 20.742], [9.291, 9.319, 17.29], [2.024, 8.397, 14.027], [7.427, 2.713, 22.75], [7.429, 9.404, 21.217], [9.176, 3.042, 20.933], [9.13, 5.617, 18.577], [9.179, 8.288, 20.933], [0.428, 9.403, 21.218], [7.424, 0.271, 22.691], [0.348, 4.442, 19.057], [7.666, 8.142, 16.572], [0.415, 9.588, 19.114], [9.175, 1.567, 22.319], [5.678, 3.041, 20.936], [2.253, 0.46, 18.577], [5.681, 5.57, 20.743], [5.705, 4.466, 17.174], [1.974, 9.25, 17.276], [0.386, 3.014, 17.224], [9.179, 1.071, 13.718], [3.931, 0.268, 22.69], [2.181, 3.038, 20.93], [0.43, 2.711, 22.742], [9.22, 0.391, 18.639], [5.677, 0.318, 20.732], [3.93, 7.962, 22.747], [7.417, 4.44, 19.103], [2.18, 8.288, 20.933], [7.28, 6.838, 18.194], [5.681, 6.817, 22.33], [1.648, 6.604, 16.859], [4.012, 3.191, 17.344], [5.677, 1.564, 22.32], [3.782, 1.714, 18.792], [3.95, 4.438, 19.094], [0.421, 0.27, 22.69], [5.709, 0.296, 18.487], [2.326, 1.758, 16.557], [2.176, 5.703, 18.677], [9.443, 6.904, 16.965], [3.645, 4.391, 15.541], [9.138, 4.067, 17.219], [7.426, 5.521, 22.707], [9.178, 6.818, 22.329], [3.926, 2.71, 22.749], [3.93, 4.154, 21.224], [2.176, 0.315, 20.737], [0.551, 1.633, 18.747], [3.929, 5.52, 22.699], [4.079, 0.01, 16.328], [2.116, 4.131, 17.451], [3.526, 7.933, 15.192], [0.372, 8.157, 17.562], [7.501, 2.303, 13.51], [5.906, 8.995, 17.236], [2.403, 1.301, 10.27], [2.128, 10.376, 14.536], [7.785, 9.895, 15.422], [0.443, 6.986, 19.034], [1.988, 5.189, 15.417], [1.53, 6.436, 14.142], [0.084, 8.9, 15.013], [9.49, 10.467, 15.158], [7.966, 8.777, 12.726]]}, "structure_after_r2SCAN": {"cell_angstrom": [10.5, 10.5, 28.0], "elements": "O O Si O O O O Si O O O Si O O O Si O Si Si O O O O O O O Si O Si Si O O O Si O O Si O Si O Si O O O O Si O O Si O Si O O O O Si O O Si O O Si Si O O Si Si O Si Si O O O Hf O Hf O Hf Hf Hf Hf Hf O O O O O Hf O O O O O O O Hf O Hf O Hf O Hf O O Hf O Hf O Hf O O O Hf O O O O Hf O O O O O Hf O Hf Hf O O O Hf O Hf O O O O Hf O Hf O O O O O O Nb Nb O O O O O Nb O O Nb O", "tags": "01110110011110011111010011011001010100000110011000001100011110110000110111122212122222121112121122212221112212111122212212121121121111112222212111111111111111", "positions_angstrom": [[8.967, 6.445, 8.291], [10.025, 1.295, 16.418], [1.609, 3.617, 12.075], [5.056, 6.744, 9.89], [9.405, 0.626, 8.177], [8.871, 6.203, 12.788], [9.267, 4.934, 10.428], [9.169, 3.607, 6.422], [5.308, 5.463, 5.463], [6.325, 6.727, 12.372], [5.937, 8.98, 11.122], [7.664, 7.224, 13.192], [4.075, 10.518, 11.65], [7.286, 8.563, 8.055], [1.901, 3.538, 7.704], [1.206, 0.904, 11.303], [7.948, 10.453, 10.46], [2.064, 4.392, 9.072], [9.325, 10.417, 9.618], [2.911, 9.249, 9.707], [4.008, 9.13, 7.544], [3.659, 4.699, 9.22], [6.119, 5.39, 7.896], [0.86, 5.498, 8.964], [1.542, 9.913, 11.888], [6.77, 0.671, 12.636], [3.455, 10.267, 8.539], [8.511, 3.564, 12.448], [3.006, 9.333, 11.313], [6.698, 5.622, 6.344], [3.082, 10.198, 5.382], [10.346, 0.773, 10.504], [2.336, 0.606, 7.715], [3.246, 0.844, 15.23], [7.866, 4.524, 5.997], [1.203, 2.074, 12.413], [9.377, 0.523, 6.55], [7.292, 7.122, 5.988], [1.704, 3.716, 6.101], [3.676, 7.601, 5.248], [1.979, 0.696, 6.121], [3.163, 8.049, 12.216], [7.47, 7.242, 14.798], [3.804, 6.419, 7.428], [4.608, 0.813, 9.062], [4.342, 2.918, 13.009], [3.963, 1.829, 14.153], [8.884, 2.026, 6.098], [8.414, 7.812, 8.965], [9.402, 3.874, 8.007], [4.685, 5.792, 8.619], [0.396, 0.261, 5.973], [1.745, 3.694, 10.478], [3.009, 3.934, 12.887], [2.661, 4.949, 5.538], [9.754, 5.168, 8.912], [0.123, 4.007, 5.74], [0.417, 4.612, 12.477], [7.166, 9.858, 11.762], [5.886, 3.288, 13.332], [7.635, 7.268, 10.257], [7.172, 8.71, 6.421], [9.388, 4.878, 12.034], [4.515, 2.501, 11.407], [8.358, 9.813, 6.052], [4.127, 9.036, 5.927], [3.829, 6.07, 5.845], [2.122, 2.226, 5.545], [6.148, 7.385, 10.888], [4.024, 1.233, 10.577], [5.762, 9.239, 5.755], [9.621, 8.826, 9.357], [7.919, 1.709, 18.37], [7.5, 3.163, 17.095], [0.942, 3.863, 15.192], [4.164, 9.426, 21.037], [0.663, 5.545, 22.517], [2.412, 1.59, 22.14], [4.14, 8.57, 16.806], [7.66, 4.182, 21.047], [5.897, 5.793, 18.513], [2.413, 6.842, 22.145], [9.403, 5.592, 20.565], [7.665, 7.99, 22.572], [9.4, 0.342, 20.554], [0.662, 7.988, 22.568], [4.187, 9.672, 18.856], [0.662, 4.179, 21.042], [7.68, 9.792, 18.943], [7.805, 2.632, 15.167], [5.859, 1.925, 16.989], [5.915, 8.312, 20.756], [4.197, 6.876, 18.075], [2.411, 5.591, 20.562], [9.54, 9.355, 17.123], [2.157, 8.387, 13.928], [7.66, 2.737, 22.57], [7.662, 9.428, 21.037], [9.409, 3.066, 20.753], [9.352, 5.633, 18.404], [9.411, 8.312, 20.753], [0.661, 9.427, 21.039], [7.657, 0.295, 22.511], [0.578, 4.459, 18.877], [7.875, 8.192, 16.476], [0.637, 9.599, 18.942], [9.408, 1.592, 22.139], [5.91, 3.066, 20.756], [2.487, 0.488, 18.404], [5.914, 5.594, 20.564], [5.939, 4.491, 17.001], [2.191, 9.256, 17.113], [0.611, 3.032, 17.063], [9.272, 1.034, 13.534], [4.164, 0.292, 22.51], [2.414, 3.063, 20.75], [0.662, 2.735, 22.563], [9.45, 0.43, 18.462], [5.909, 0.343, 20.552], [4.163, 7.987, 22.568], [7.638, 4.459, 18.932], [2.412, 8.312, 20.753], [7.508, 6.868, 18.08], [5.914, 6.841, 22.15], [1.844, 6.602, 16.689], [4.253, 3.219, 17.167], [5.91, 1.588, 22.14], [4.016, 1.729, 18.624], [4.186, 4.455, 18.918], [0.654, 0.295, 22.51], [5.92, 0.315, 18.31], [2.504, 1.755, 16.438], [2.405, 5.719, 18.496], [9.652, 6.932, 16.825], [3.891, 4.38, 15.372], [9.36, 4.096, 17.048], [7.659, 5.545, 22.527], [9.411, 6.843, 22.149], [4.159, 2.735, 22.57], [4.162, 4.179, 21.044], [2.409, 0.34, 20.557], [0.771, 1.649, 18.588], [4.162, 5.545, 22.519], [4.271, 0.037, 16.208], [2.352, 4.148, 17.277], [3.697, 7.927, 15.051], [0.591, 8.178, 17.416], [7.559, 2.285, 13.404], [6.097, 9.009, 17.089], [2.413, 1.29, 10.269], [2.284, 10.369, 14.448], [7.966, 9.945, 15.327], [0.679, 7.007, 18.884], [2.22, 5.177, 15.241], [1.709, 6.415, 13.985], [0.225, 8.896, 14.853], [9.664, 10.494, 14.994], [8.003, 8.763, 12.667]]}, "run_times": ["melt and quench of 2 cells with the learned potential PET-MAD, 64 runs (158 atoms): 1,985 to 5,702 s each on 4 vCPUs (AMD EPYC, Intel Xeon).", "r²SCAN relaxation, 128 runs (158 atoms): 85 to 743 s each on 16 vCPUs (AMD EPYC, Intel Xeon).", "HSE06 single point, 4 runs (158 atoms): 402 to 542 s each on 16 vCPUs (AMD EPYC)."]}